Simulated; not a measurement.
{"formula": "Ca6Si2O", "space_group": "P2_1/c", "property": "Bader charges", "method": {"name": "r²SCAN, with Bader's analysis of the density", "program": "our DFT code", "known_error": "In our tests on over 100 crystals, our DFT code's and VASP's mean charges of an element differed by 0.01 e in the median, and by about 0.3 e at most, in perchlorates, where our DFT code's match a calculation with all the electrons."}, "notes": ["A Bader charge is not an oxidation state: in a salt it's usually smaller, and in an alloy it also counts how the atoms share the space.", "Our own script averages the atoms' charges, and gives any maximum of the density on a bond between two like atoms of a non-metal or metalloid to those atoms."], "caution": "The crystal's structure or ground state is in some doubt; see the notes after the results.", "values": {"mean_charges_e": {"Ca": 1.29, "Si": -2.6, "O": -1.57}, "mean_basin_volumes_Å3": {"Ca": 16.0, "Si": 49.7, "O": 16.4}, "electrons_outside_the_atoms_per_formula_unit": 0.98}, "structure": {"cell": {"a": 6.769, "b": 6.882, "c": 11.75, "beta": 125.12}, "sites": [["Ca", "4e", 0.1768, 0.0134, 0.2445], ["Ca", "4e", 0.238, 0.7159, 0.0353], ["Ca", "4e", 0.3201, 0.2035, 0.0363], ["Si", "4e", 0.2598, 0.0408, 0.7503], ["O", "2a", 0, 0, 0]], "relaxed_in": "r²SCAN", "starting_structure": "a calculated one from the Alexandria database"}, "ground_state": {"method": "r²SCAN", "program": "our DFT code", "energy_above_hull_meV_per_atom": 67, "magnetic_order": "none"}, "notes_on_the_results": {"notes": ["The density has maxima away from the nuclei, whose 0.98 electrons per formula unit belong to no atom.", "The basins leave out 5% of the cell, where the density is under 0.001 electrons per bohr³ or belongs to no atom.", "The remaining notes are on the crystal's structure and ground state.", "In r²SCAN, a gap as narrow as this crystal's is often half the real one, or less."]}, "run_times": {"this_property": ["Our DFT code, r²SCAN single point with Bader charges (18 atoms, 96 k-points): 13 s on 16 vCPUs (AMD EPYC)."]}}